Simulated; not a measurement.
{"formula": "Ca2LuRuO6", "space_group": "P2_1/c", "property": "refractive index and optical absorption", "method": {"name": "r²SCAN by independent particles, moved to HSE06's gap, without excitons, local fields, phonons or spin–orbit coupling", "program": "dft", "known_error": "We have no test on magnets, and in our tests on 54 other crystals with direct gaps over 1.2 eV, it missed the refractive index measured below the gap by 3% on average."}, "notes": ["In a magnet one shift for all transitions is crude, and those within an ion's own shell, which colour many such crystals, are missing.", "r²SCAN puts lutetium's filled 4f level too high, so it may form the valence top here or mix into it, where a real crystal's doesn't.", "The onsets share the error of HSE06's gap. In our one test on a magnet of a 4d or 5d metal HSE06's gap was about 2 eV wider than the measured one, and in 44 magnetic insulators of 3d metals it missed by 0.7 eV on average.", "Coordinates of k are in the reciprocal axes of the conventional cell.", "The remaining notes are on the crystal's structure and ground state.", "r²SCAN can choose the wrong magnetic order, or give one to a crystal that really has none."], "caution": "The crystal's structure or ground state is in some doubt; see the notes after the results.", "values": {"refractive_index_at_long_wavelengths": 2.27, "electronic_permittivity": 5.13, "refractive_index_at_589_nm": 2.42, "refractive_index_at_589_nm_by_polarisation": {"nearly perpendicular to the bc plane": 2.39, "along b": 2.43, "at 9° from c": 2.45}, "birefringence_at_long_wavelengths": 0.03, "birefringence_at_589_nm": 0.059, "abbe_number": null, "onset_of_direct_absorption_at_1_per_μm_eV": 2.88, "onset_above_band_gap_eV": 0.43, "onset_of_direct_absorption_at_10_per_μm_eV": 3.0, "direct_absorption_at_589_nm_per_μm": 0, "efficiency_of_an_ideal_solar_cell_0.5_μm_thick_by_direct_absorption_percent": 6.0}, "structure": {"cell": {"a": 5.507, "b": 5.71, "c": 9.599, "beta": 124.59}, "sites": [["Ca", "4e", 0.2649, 0.056, 0.7494], ["Lu", "2a", 0, 0, 0], ["Ru", "2d", 0.5, 0, 0.5], ["O", "4e", 0.1609, 0.0386, 0.2651], ["O", "4e", 0.2659, 0.6888, 0.0523], ["O", "4e", 0.3746, 0.2156, 0.0578]], "relaxed_in": "r²SCAN", "starting_structure": "a calculated one from the Open Quantum Materials Database"}, "ground_state": {"method": "r²SCAN", "program": "dft", "energy_above_hull_meV_per_atom": 0, "magnetic_order": "antiferromagnetic"}, "notes_on_the_results": {"notes": ["Every transition is moved up by 1.31 eV, which makes the least direct gap 2.62 eV, as in HSE06. The band gap in HSE06 is 2.45 eV, and without phonons nothing is absorbed between the two.", "The transition across r²SCAN's least direct gap, at the zone-boundary point k = (0, 0, 0.5), is weak: its Kane energy 2|p|²/m is 0.01 eV, as a mean over polarisations. No transition at that point up to 3.0 eV higher has a mean Kane energy of 1 eV.", "Some polarisation reaches 1 per μm at 2.83 eV, and at 2.92 eV all of them do, a spread of 0.10 eV. The first polarisation lies at 10° from c and the last nearly perpendicular to the bc plane, 77° apart.", "Up to 10 eV, the mean ε₂, smoothed, has 5 peaks, of which the lowest in energy and the most prominent are 3.9 at 3.2 eV, 5.4 at 4.4 eV, 3.8 at 6.6 eV and 6.4 at 8.9 eV.", "The mean index rises by 0.1759 from 656 to 486 nm, for an Abbe number of 8.1, which doesn't count, since the crystal absorbs at or near those wavelengths.", "Sunlight (AM1.5G) offers 6.8 mA/cm² above the band gap of 2.45 eV, of which a film 500 nm thick on a mirror, with no reflection at its front, absorbs 3.0 by direct transitions. With only the radiative loss of a perfect absorber with that gap, a film's efficiency would be 6.0%.", "The remaining notes are on the crystal's structure and ground state.", "Learned potentials relaxed some other structures of this formula and put them higher, and DFT didn't calculate them, so one may still be lower.", "Without a U, the gap in r²SCAN of a compound with moments on an open d shell can be several times too narrow.", "The ground state leaves out spin–orbit coupling, which is strong on Ru, and can change or remove the moments, and with them the order and any gap."]}, "run_times": {"this_property": ["HSE06 single point with band energies (20 atoms, 36 k-points, bands at 8 k-points, spin-polarised): 79 s on 16 vCPUs (AMD EPYC).", "r²SCAN single point with independent-particle optics, 2 runs (20 atoms, 150 k-points, spin-polarised): 66 s (1 k-point for the optics, 66 empty bands) and 20 min (96 empty bands) on 16 vCPUs (AMD EPYC).", "Together these used 5.9 vCPU-hours."]}}